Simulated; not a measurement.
{"title": "First ligand exchange, on hydroxylated bixbyite Y₂O₃(111), with 3.1 bridging OH per nm²: AlMe₃ monomer binds at O–H and loses Me as CH₄", "sort": "first ligand exchange", "process": "Steps of this sort occur in a precursor's half-cycle of atomic layer deposition. These molecules and this surface are one of many combinations that were calculated for comparison, and need not be a working process.", "equation": "O–H* + AlMe₃ → O–AlMe₂* + CH₄", "notation": "A star marks what is bound to the surface. Me is methyl. AlMe₃ arrives as a monomer. Such compounds can form dimers or chains, and the energies leave out what it takes to part those.", "surface": "hydroxylated bixbyite Y₂O₃(111), with 3.1 bridging OH per nm²", "molecules": ["AlMe₃, trimethylaluminium (TMA)", "CH₄, methane"], "series": [{"series": "on several surfaces: AlMe₃ monomer binds at X–H and loses Me as CH₄", "what_changes": "the surface", "here": "hydroxylated bixbyite Y₂O₃(111), with 3.1 bridging OH per nm²"}, {"series": "on hydroxylated bixbyite Y₂O₃(111), with 3.1 bridging OH per nm²: MMe₃ binds at O–H and loses Me as CH₄", "what_changes": "the central atom M", "here": "Al (monomer)"}], "method": {"slab": "The slab was cut from the bulk crystal, with 3 trilayers, of which the lowest is held. Water was split on it, at places that were sought with the learned potential PET-MAD and ranked in r²SCAN+rVV10. Its back has the same ending, which is held too. The cell has r²SCAN+rVV10's own lattice constants. For this record DFT relaxed all but the 49 held atoms of the slab's 138 (Y₄₈H₁₂O₇₈), in a periodic cell of 14.97 by 14.97 Å at 120° (1.94 nm²) that is 27.5 Å high.", "dft": "Plane-wave PAW DFT in our DFT code, with a cutoff of 540 eV (around which the plane waves fade out), the Γ point alone, Gaussian smearing of 0.01 eV and a dipole correction. Each gas is one molecule in a box, at the same cutoff. Structures were converged on r²SCAN+rVV10's own forces, to 0.03 eV/Å unless a doubt says otherwise, by our optimiser, in which a learned potential only chooses the next point. Each energy is then a single point with a search for lower electronic states, magnetic ones included. The values in HSE06-D3(BJ), rev-vdW-DF2, RPBE and ωB97M-V are such single points on r²SCAN+rVV10's structures, and not those methods' own minima or saddles. RPBE has no dispersion term, so can put a state that dispersion binds, as it does a large adsorbed molecule, far too high.", "search": "Paths were searched with the potential PET-MAD (PET-MAD-S 1.6, learned from r²SCAN without spin), with D3(BJ) added. From 16 choices of reacting atoms it relaxed 213 poses with the bonds half made, tried to climb from 32 of them to saddles, and drove the bonds from 20 other starts, and found 39 paths, repeats included. The choices were of these sorts: at an OH bonded to three Y, with that group's own hydrogen; at an OH bonded to three Y, with the proton of a neighbour, an OH bonded to three Y; at an O atom bonded to four Y, with the proton of a neighbour, an OH bonded to three Y; at an OH bonded to three Y, with that group's own hydrogen, from a start that also touches an O atom bonded to four Y; at an OH bonded to three Y, with that group's own hydrogen, from a start that also touches an OH bonded to three Y; at an OH bonded to three Y, with that group's own hydrogen, from a start that also touches an O atom bonded to three Y. A second learned potential made 165 further searches for saddles and relaxed 200 poses of the adsorbed gas. The path that is given began as the second potential's proposal. 6 of the lowest paths were then tried in DFT. The record gives one that runs downhill from the gas if there is one, and otherwise the lowest, preferring those without side reactions. Each saddle has a negative curvature in DFT, and was followed down on both sides. A lower path, or another reaction altogether, may exist. Any barrier between the gas and the path's start wasn't searched for in DFT.", "zero_point_terms": "They are harmonic, from the vibrations of 15 atoms at and around the reacting bonds, with all the others held. Each is for r²SCAN+rVV10's own states, and needn't suit a method whose value is between others. None is given for a value whose free molecule isn't wholly among those atoms.", "warnings": "The optimiser's points go through the program's interface for dynamics, which can warn of a trajectory's energy whenever the search jumps to an unrelated structure. A real change of electronic state at a given structure shows against its single point, and is then listed as a doubt."}, "known_errors": ["This sort of step missed our check against measurements. Against 4 measured apparent activation energies, of silanes with silica's OH and of water with Al–CH₃, with zero-point terms added, r²SCAN+rVV10 was off by 0.27 eV on average (31% of their mean size), and too low in 2. On the same structures the error was 0.26 eV (30%) in HSE06-D3(BJ), 0.28 eV (33%) in rev-vdW-DF2, 0.48 eV (56%) in RPBE. Of 5 differences over 0.3 eV between those cases, r²SCAN+rVV10 had the right sign in 3, and was off by 0.45 eV (55%) on average. One reference was measured in supercritical CO₂, and one is our slope through two measured rates. No barrier of a metal precursor, or on a nitride, was checked. As a rough test of energies, one molecule's ligand exchanges in r²SCAN+rVV10 released this share of a whole cycle's measured heat, which includes the film's condensation: 72% for Al₂O₃.", "In 97 random steps of this kind, searched with one potential, a second search with twice the tries found a path more than 0.1 eV lower, or one with no barrier, in 16, where barriers averaged 0.9 eV. Three slower ones hadn't ended, and neither search can find a mechanism that wasn't among its routes.", "On our structures, mostly of non-metals, VASP's single points repeated 133 of r²SCAN+rVV10's barriers to 0.008 eV on average (1% of their mean size), and 159 reaction energies to 0.012 eV (1%). A finer k-mesh moved such values by under 0.01 eV on average (under 1%), and by 0.17 eV at most.", "Energies are electronic ones, extrapolated to no smearing, with no zero-point, thermal or entropy terms and no spin–orbit coupling. They hold for this slab and coverage, and the slab's size wasn't varied for this case."], "doubts": ["Some of these results are doubtful; see the notes after them."], "reacting_bonds": {"site_and_mechanism": "at an OH bonded to three Y, with that group's own hydrogen, from a start that also touches an O atom bonded to three Y", "bonds_to_form": ["H135–C144", "Al139–O129"], "bonds_to_break": ["O129–H135", "Al139–C144"], "pairs_that_the_search_drew_together": ["Al139–O123"]}, "outcome": "Two saddles were found on the path.", "values": [{"quantity": "barrier", "definition": "The energy of saddle 1 less that of the path's start. It's the path's largest rise from a minimum to a later saddle.", "eV": {"r²SCAN+rVV10": 1.41, "HSE06-D3(BJ)": 1.51, "rev-vdW-DF2": 1.26, "RPBE": 1.16, "ωB97M-V": 1.61}, "agreement": "The slab's 4 methods with dispersion span 0.35 eV, or 25% of r²SCAN+rVV10's value.", "zero_point_term_to_add_eV": {"r²SCAN+rVV10": -0.11}}, {"quantity": "saddle's energy from the gas", "definition": "The energy of saddle 1 less that of the reactants apart. It's negative where the saddle lies below the gas's level.", "eV": {"r²SCAN+rVV10": -1.38, "HSE06-D3(BJ)": -1.42, "rev-vdW-DF2": -1.13, "RPBE": -0.07, "ωB97M-V": -1.18}, "agreement": "The slab's 4 methods with dispersion agree on the sign, and span 0.29 eV, or 21% of r²SCAN+rVV10's value. RPBE, without dispersion, has the same sign as r²SCAN+rVV10."}, {"quantity": "reverse barrier", "definition": "The energy of saddle 1 less that of the path's end. It's the largest such rise on the way back from the path's end.", "eV": {"r²SCAN+rVV10": 0.86, "HSE06-D3(BJ)": 0.88, "rev-vdW-DF2": 0.87, "RPBE": 1.11, "ωB97M-V": 0.96}, "agreement": "The slab's 4 methods with dispersion span 0.10 eV, or 12% of r²SCAN+rVV10's value.", "zero_point_term_to_add_eV": {"r²SCAN+rVV10": -0.12}}, {"quantity": "adsorption energy", "definition": "The energy of the path's start less that of the reactants apart. It's negative where the gas binds, before it reacts. Only places near the reacting sites were searched.", "eV": {"r²SCAN+rVV10": -2.79, "HSE06-D3(BJ)": -2.93, "rev-vdW-DF2": -2.38, "RPBE": -1.23, "ωB97M-V": -2.79}, "agreement": "The slab's 4 methods with dispersion agree on the sign, and span 0.55 eV, or 20% of r²SCAN+rVV10's value. RPBE, without dispersion, has the same sign as r²SCAN+rVV10."}, {"quantity": "reaction energy", "definition": "The energy of the products apart less that of the reactants apart. It's negative where the step releases energy. The surface after was relaxed from this path's end, and may not be in its lowest form.", "eV": {"r²SCAN+rVV10": -2.05, "HSE06-D3(BJ)": -2.08, "rev-vdW-DF2": -1.84, "RPBE": -1.29, "ωB97M-V": -1.94}, "agreement": "The slab's 4 methods with dispersion agree on the sign, and span 0.24 eV, or 12% of r²SCAN+rVV10's value. RPBE, without dispersion, has the same sign as r²SCAN+rVV10."}, {"quantity": "reaction energy to the lowest product found", "definition": "The same equation's energy, to the lowest product of a separate search over sites and conformers, which a learned potential proposed and DFT relaxed. No path to that product was calculated. This case's series take this value. Its route or site, before it relaxed: at an OH bonded to three Y, with that group's own hydrogen, from a start that also touches an OH bonded to three Y. In it O128 is bonded to Al139, Y108, Y106 and Y117; O130 is bonded to H136, Al139 and Y117; Al139 is bonded to O128, O130, C144 and C148.", "eV": {"r²SCAN+rVV10": -2.76, "HSE06-D3(BJ)": -2.9, "rev-vdW-DF2": -2.54, "RPBE": -2.0, "ωB97M-V": -2.65}, "agreement": "The slab's 4 methods with dispersion agree on the sign, and span 0.36 eV, or 13% of r²SCAN+rVV10's value. RPBE, without dispersion, has the same sign as r²SCAN+rVV10."}, {"quantity": "reaction energy before anything leaves", "definition": "The energy of the path's end less that of the reactants apart.", "eV": {"r²SCAN+rVV10": -2.24, "HSE06-D3(BJ)": -2.3, "rev-vdW-DF2": -2.0, "RPBE": -1.18, "ωB97M-V": -2.15}, "agreement": "The slab's 4 methods with dispersion agree on the sign, and span 0.30 eV, or 13% of r²SCAN+rVV10's value. RPBE, without dispersion, has the same sign as r²SCAN+rVV10."}, {"quantity": "desorption energy of what leaves", "definition": "The energy of the products apart less that of the path's end. It includes the surface's relaxation afterwards, and no barrier to it was searched for.", "eV": {"r²SCAN+rVV10": 0.19, "HSE06-D3(BJ)": 0.22, "rev-vdW-DF2": 0.16, "RPBE": -0.11, "ωB97M-V": 0.21}, "agreement": "The slab's 4 methods with dispersion agree on the sign, and span 0.06 eV, or 32% of r²SCAN+rVV10's value. RPBE, without dispersion, has the opposite sign to r²SCAN+rVV10.", "zero_point_term_to_add_eV": {"r²SCAN+rVV10": -0.04}}], "rate_constants": {"about": "log₁₀ of rates in s⁻¹ over one saddle at one site, by harmonic transition-state theory. Each takes its method's energies, and r²SCAN+rVV10's quantum vibrations of the atoms that the zero-point terms cover, with those under 50 cm⁻¹ raised to that. The spread is that of the methods with dispersion. It isn't the whole error, since tunnelling, other paths, anharmonic motion and the other atoms' entropy are left out. None is given where a barrier is too low for the theory, or from a molecule that the method binds by under 3kT. They haven't been checked against measurements, and aren't rates of growth or etching.", "tables": [{"of": "From the path's start over saddle 1. The molecule can desorb instead, so this doesn't rank gases by how readily they react.", "rates": [{"celsius": 100, "log10_per_second": {"r²SCAN+rVV10": -4.8, "HSE06-D3(BJ)": -6.2, "rev-vdW-DF2": -2.8, "RPBE": -1.4, "ωB97M-V": -7.6}, "spread_in_decades": 4.8}, {"celsius": 200, "log10_per_second": {"r²SCAN+rVV10": -1.1, "HSE06-D3(BJ)": -2.2, "rev-vdW-DF2": 0.5, "RPBE": 1.6, "ωB97M-V": -3.3}, "spread_in_decades": 3.8}, {"celsius": 300, "log10_per_second": {"r²SCAN+rVV10": 1.3, "HSE06-D3(BJ)": 0.4, "rev-vdW-DF2": 2.6, "RPBE": 3.5, "ωB97M-V": -0.5}, "spread_in_decades": 3.1}, {"celsius": 400, "log10_per_second": {"r²SCAN+rVV10": 3.0, "HSE06-D3(BJ)": 2.3, "rev-vdW-DF2": 4.1, "RPBE": 4.9, "ωB97M-V": 1.5}, "spread_in_decades": 2.6}]}, {"of": "Backwards from the path's end over saddle 1. The molecule can desorb instead, so this doesn't rank gases by how readily they react.", "rates": [{"celsius": 100, "log10_per_second": {"r²SCAN+rVV10": 1.5, "HSE06-D3(BJ)": 1.2, "rev-vdW-DF2": 1.4, "RPBE": null, "ωB97M-V": 0.1}, "spread_in_decades": 1.4}, {"celsius": 200, "log10_per_second": {"r²SCAN+rVV10": 3.5, "HSE06-D3(BJ)": 3.3, "rev-vdW-DF2": null, "RPBE": null, "ωB97M-V": 2.4}}, {"celsius": 300, "log10_per_second": {"r²SCAN+rVV10": 4.9, "HSE06-D3(BJ)": 4.7, "rev-vdW-DF2": null, "RPBE": null, "ωB97M-V": 4.0}}, {"celsius": 400, "log10_per_second": {"r²SCAN+rVV10": null, "HSE06-D3(BJ)": 5.7, "rev-vdW-DF2": null, "RPBE": null, "ωB97M-V": null}}]}]}, "notes": ["Where two minima follow each other on the path, the saddle between them wasn't located. They can differ in conformation or in bonding."], "states": {"about": "All of these are r²SCAN+rVV10's, unless a key names another method. An atom's number is its place in the cell, and a bonded neighbour is any atom within about 1.3 times the sum of the covalent radii, which at a saddle can be a mere contact. Energies count from the surface before the step, with any arriving gas far away. An imaginary wavenumber is from DFT's curvature along a direction that the optimiser's model gave, so its size is a lower limit. Stiff vibrations are the harmonic ones above 1300 cm⁻¹, of the atoms around the reacting bonds alone. A slab's gap and edges are those of the whole thin slab at its k-points, surface states and underside included, so they aren't the material's own. Where a molecule has no bound empty level, its LUMO is a state of its box. The dipole is the whole cell's, and is positive where its positive end is on top.", "in_order": [{"state": "the surface before the step", "is": "a minimum", "lengths_Å": {"O129–H135": 0.96}, "stiff_vibrations_per_cm": [3838], "bonded_neighbours_Å": {"O123": "Y107 2.16, Y110 2.22, Y102 2.25", "O129": "H135 0.96, Y108 2.40, Y107 2.45, Y116 2.47", "H135": "O129 0.96"}, "bader_charges_e": {"O123": -1.46, "O129": -1.36, "H135": 0.56}, "gap_eV": {"r²SCAN+rVV10": 3.87, "HSE06-D3(BJ)": 4.67}, "band_edges_from_the_vacuum_eV": {"r²SCAN+rVV10": {"highest_filled": -5.13, "lowest_empty": -1.26}, "HSE06-D3(BJ)": {"highest_filled": -5.8, "lowest_empty": -1.14}}, "dipole_e_Å": 0.03}, {"state": "the arriving gas", "is": "a molecule of AlC₃H₉", "lengths_Å": {"Al139–C144": 1.95}, "stiff_vibrations_per_cm": [1442, 1446, 3004, 3067, 3096], "bonded_neighbours_Å": {"Al139": "C140 1.95, C144 1.95, C148 1.95", "C144": "H145 1.09, H146 1.09, H147 1.10, Al139 1.95"}, "bader_charges_e": {"Al139": 2.35, "C144": -0.75}, "homo_lumo_gap_eV": {"r²SCAN+rVV10": 5.74, "HSE06-D3(BJ)": 6.39}}, {"state": "the path's start", "is": "a minimum", "energy_eV": -2.79, "lengths_Å": {"H135–C144": 2.47, "Al139–O129": 4.18, "O129–H135": 0.96, "Al139–C144": 1.99, "Al139–O123": 1.8}, "stiff_vibrations_per_cm": [1459, 1469, 2969, 3041, 3054, 3778], "bonded_neighbours_Å": {"O123": "Al139 1.80, Y107 2.27, Y110 2.37, Y102 2.38", "O129": "H135 0.96, Y108 2.36, Y107 2.42, Y116 2.46", "H135": "O129 0.96", "Al139": "O123 1.80, C144 1.99, C148 2.01, C140 2.05", "C144": "H146 1.10, H147 1.10, H145 1.10, Al139 1.99"}, "bader_charges_e": {"O123": -1.61, "O129": -1.38, "H135": 0.58, "Al139": 2.44, "C144": -0.68, "sum over the atoms from the gas": -0.01}, "gap_eV": {"r²SCAN+rVV10": 3.94, "HSE06-D3(BJ)": 4.72}, "dipole_e_Å": -0.48, "other_bonds_since_the_reactants": "Y102–C140 formed"}, {"state": "saddle 1", "is": "a saddle", "energy_eV": -1.38, "lengths_Å": {"H135–C144": 1.32, "Al139–O129": 3.74, "O129–H135": 1.37, "Al139–C144": 2.25, "Al139–O123": 1.75}, "angles_deg": {"O129–H135–C144": 161, "Al139–C144–H135": 89, "H135–O129–Al139": 28, "C144–Al139–O129": 45}, "imaginary_wavenumber_per_cm": 1171, "stiff_vibrations_per_cm": [1432, 1486, 1602, 2946, 3045, 3113], "bonded_neighbours_Å": {"O123": "Al139 1.75, Y107 2.31, Y102 2.41, Y110 2.45", "O129": "Y107 2.27, Y108 2.30, Y116 2.36", "H135": "C144 1.32", "Al139": "O123 1.75, C148 1.96, C140 2.01, C144 2.25", "C144": "H145 1.09, H147 1.09, H146 1.10, H135 1.32, Al139 2.25"}, "bader_charges_e": {"O123": -1.62, "O129": -1.41, "H135": 0.41, "Al139": 2.44, "C144": -0.57}, "gap_eV": {"r²SCAN+rVV10": 3.9, "HSE06-D3(BJ)": 4.69}, "dipole_e_Å": -0.26}, {"state": "intermediate 1", "is": "a minimum", "energy_eV": -1.98, "lengths_Å": {"H135–C144": 1.09, "Al139–O129": 3.78, "O129–H135": 2.4, "Al139–C144": 4.3, "Al139–O123": 1.72}}, {"state": "intermediate 2", "is": "a minimum", "energy_eV": -1.97, "lengths_Å": {"H135–C144": 1.09, "Al139–O129": 3.78, "O129–H135": 2.53, "Al139–C144": 5.36, "Al139–O123": 1.72}}, {"state": "saddle 2", "is": "a saddle", "energy_eV": -1.78, "lengths_Å": {"H135–C144": 1.09, "Al139–O129": 2.76, "O129–H135": 2.51, "Al139–C144": 4.49, "Al139–O123": 1.76}, "angles_deg": {"O129–H135–C144": 151, "Al139–C144–H135": 30, "H135–O129–Al139": 86, "C144–Al139–O129": 51}, "imaginary_wavenumber_per_cm": 98, "bonded_neighbours_Å": {"O123": "Al139 1.76, Y107 2.36, Y102 2.43, Y110 2.71", "O129": "Y107 2.22, Y108 2.32, Y116 2.33", "H135": "C144 1.09", "Al139": "O123 1.76, C148 1.96, C140 1.97", "C144": "H146 1.09, H145 1.09, H135 1.09, H147 1.09"}, "bader_charges_e": {"O123": -1.64, "O129": -1.47, "H135": 0.03, "Al139": 2.4, "C144": -0.04}, "gap_eV": {"r²SCAN+rVV10": 3.86, "HSE06-D3(BJ)": 4.65}, "dipole_e_Å": -0.38, "other_bonds_since_the_reactants": "Y110–O123 parted"}, {"state": "the path's end", "is": "a minimum", "energy_eV": -2.24, "lengths_Å": {"H135–C144": 1.09, "Al139–O129": 1.88, "O129–H135": 3.02, "Al139–C144": 4.31, "Al139–O123": 1.84}, "bonded_neighbours_Å": {"O123": "Al139 1.84, Y107 2.27, Y102 2.32", "O129": "Al139 1.88, Y107 2.32, Y108 2.38, Y116 2.40", "H135": "C144 1.09", "Al139": "O123 1.84, O129 1.88, C148 1.99, C140 2.00", "C144": "H146 1.09, H135 1.09, H147 1.09, H145 1.09"}, "bader_charges_e": {"O123": -1.59, "O129": -1.58, "H135": 0.01, "Al139": 2.46, "C144": -0.03}, "gap_eV": {"r²SCAN+rVV10": 3.38, "HSE06-D3(BJ)": 4.06}, "dipole_e_Å": -0.7, "other_bonds_since_the_reactants": "Y110–O123 parted"}, {"state": "the surface after the step", "is": "a minimum", "lengths_Å": {"Al139–O129": 1.88, "Al139–O123": 1.84}, "bonded_neighbours_Å": {"O123": "Al139 1.84, Y107 2.27, Y102 2.31", "O129": "Al139 1.88, Y107 2.31, Y108 2.35, Y116 2.41", "Al139": "O123 1.84, O129 1.88, C148 1.98, C140 2.01"}, "bader_charges_e": {"O123": -1.59, "O129": -1.58, "Al139": 2.46}, "gap_eV": {"r²SCAN+rVV10": 3.34, "HSE06-D3(BJ)": 4.03}, "band_edges_from_the_vacuum_eV": {"r²SCAN+rVV10": {"highest_filled": -5.25, "lowest_empty": -1.91}, "HSE06-D3(BJ)": {"highest_filled": -5.83, "lowest_empty": -1.8}}, "dipole_e_Å": -0.72, "other_bonds_since_the_reactants": "Y110–O123 parted"}, {"state": "the leaving gas", "is": "a molecule of CH₄", "lengths_Å": {"H135–C144": 1.09}, "bonded_neighbours_Å": {"H135": "C144 1.09", "C144": "H145 1.09, H147 1.09, H146 1.09, H135 1.09"}, "bader_charges_e": {"H135": -0.01, "C144": 0.02}, "homo_lumo_gap_eV": {"r²SCAN+rVV10": 9.74, "HSE06-D3(BJ)": 10.18}}]}, "structures": {"about": "Positions in Å of the reacting groups and the atoms that hold them, with the vacuum along +z. The slab is periodic in its plane, so two bonded atoms may be printed a cell apart. The minima and saddles are r²SCAN+rVV10's.", "the path's start": "Y102 -1.92 9.95 14.16; Y107 -3.93 12.91 14.20; Y108 -7.49 12.95 14.29; Y110 0.17 12.94 14.43; Y116 -5.79 9.71 14.58; O123 -1.97 12.15 15.06; O129 -5.72 11.98 15.53; H135 -5.49 12.11 16.46; Al139 -1.75 11.76 16.81; C140 -1.05 9.83 16.86; H141 -1.00 9.65 17.94; H142 -0.01 9.77 16.52; H143 -1.56 8.93 16.49; C144 -3.45 11.92 17.83; H145 -3.95 12.88 17.66; H146 -3.25 11.88 18.91; H147 -4.17 11.11 17.63; C148 -0.31 12.92 17.58; H149 0.35 12.33 18.24; H150 0.35 13.56 16.98; H151 -0.82 13.63 18.24", "saddle 1": "Y102 -1.96 9.94 14.15; Y107 -3.98 12.92 14.16; Y108 -7.41 12.92 14.39; Y110 0.16 12.95 14.41; Y116 -5.78 9.78 14.58; O123 -2.04 12.14 15.12; O129 -5.59 11.97 15.45; H135 -4.70 11.93 16.49; Al139 -2.13 11.90 16.86; C140 -1.37 10.08 17.23; H141 -1.53 9.81 18.28; H142 -0.28 10.19 17.12; H143 -1.66 9.18 16.68; C144 -4.21 12.02 17.72; H145 -4.19 13.06 18.05; H146 -3.51 11.45 18.36; H147 -5.16 11.60 18.05; C148 -1.28 13.32 17.90; H149 -1.28 13.12 18.98; H150 -0.22 13.47 17.62; H151 -1.77 14.28 17.74", "saddle 2": "Y102 -2.02 9.92 14.17; Y107 -4.00 12.92 14.11; Y108 -7.36 12.90 14.43; Y110 0.16 12.94 14.45; Y116 -5.76 9.81 14.60; O123 -2.22 12.02 15.37; O129 -5.50 11.96 15.44; H135 -6.58 11.30 17.60; Al139 -3.14 11.98 16.87; C140 -2.85 10.39 18.01; H141 -3.78 9.91 18.32; H142 -2.39 10.75 18.94; H143 -2.18 9.62 17.62; C144 -7.22 10.64 18.19; H145 -8.03 11.21 18.64; H146 -6.63 10.19 18.99; H147 -7.62 9.85 17.55; C148 -3.66 13.59 17.85; H149 -3.82 13.37 18.91; H150 -2.91 14.38 17.76; H151 -4.59 14.00 17.44", "the path's end": "Y102 -2.11 9.93 14.24; Y107 -3.97 12.89 14.08; Y108 -7.38 12.90 14.43; Y110 0.26 12.97 14.44; Y116 -5.78 9.75 14.59; O123 -2.70 11.74 15.57; O129 -5.51 11.93 15.54; H135 -7.26 11.38 17.94; Al139 -4.08 11.86 16.77; C140 -4.32 10.32 18.03; H141 -5.09 9.57 17.80; H142 -4.62 10.74 18.99; H143 -3.40 9.77 18.24; C144 -7.91 10.58 18.29; H145 -8.89 10.99 18.56; H146 -7.47 10.14 19.18; H147 -8.02 9.82 17.52; C148 -4.07 13.57 17.79; H149 -4.19 13.41 18.87; H150 -3.14 14.14 17.64; H151 -4.88 14.23 17.47"}, "notes_on_the_results": {"doubts": ["Another proposed path, which might be lower, came to nothing in DFT. The path has a hump, at which no saddle was found."]}, "run_times": ["search for the step's paths with the learned potential PET-MAD and D3(BJ) (151 atoms): 6,257 s on 16 vCPUs (AMD EPYC).", "first guesses at the step's saddles with the learned potential PET-MAD and D3(BJ) (151 atoms): 445 s on 16 vCPUs (Intel Xeon).", "searches for saddles and their ends with a learned potential, and not DFT, 3 runs (151 atoms): 27 to 271 s each on one shared H100.", "turning groups about their bonds, with no energies: 3 s on 4 vCPUs (AMD EPYC).", "relaxations with a learned potential, and not DFT, 2 runs (146 to 151 atoms): 49 to 52 s each on one shared H100.", "checks of the proposed structures with the learned potential PET-MAD and D3(BJ), 2 runs (151 atoms): 53 to 314 s each on 8 vCPUs (AMD EPYC).", "r²SCAN+rVV10 relaxation in our DFT code, with the learned potential PET-MAD choosing the steps, 10 runs (138 to 151 atoms): 78 to 189 s each on 16 vCPUs (AMD EPYC, Intel Xeon).", "r²SCAN+rVV10 single point in our DFT code, with a search for lower electronic states, 16 runs (138 to 151 atoms): 157 to 760 s each on 16 vCPUs (AMD EPYC, AMD EPYC 9755, Intel Xeon, Intel Xeon 6975P-C).", "r²SCAN+rVV10 relaxation of a molecule in our DFT code, with the learned potential PET-MAD choosing the steps, 3 runs (5 to 13 atoms): 15 to 27 s each on 8 vCPUs (AMD EPYC).", "r²SCAN+rVV10 single point of a molecule in our DFT code, with a search for lower electronic states, 3 runs (5 to 13 atoms): 17 to 34 s each on 8 vCPUs (AMD EPYC, AMD EPYC 9755).", "r²SCAN+rVV10 search for saddles and their ends in our DFT code, with the learned potential PET-MAD choosing the steps (151 atoms): 6,231 s on 16 vCPUs (AMD EPYC).", "search for the lowest product with the learned potential PET-MAD and D3(BJ) (151 atoms): 890 s on 16 vCPUs (AMD EPYC).", "rev-vdW-DF2 single point in our DFT code, with a search for lower electronic states, 2 runs (138 to 146 atoms): 83 to 287 s each on 16 vCPUs (AMD EPYC, Intel Xeon).", "RPBE single point in our DFT code, with a search for lower electronic states, 2 runs (138 to 146 atoms): 62 to 78 s each on 16 vCPUs (AMD EPYC).", "HSE06-D3(BJ) single point in our DFT code, with a search for lower electronic states (146 atoms): 679 s on 16 vCPUs (Intel Xeon).", "a run of our DFT code that needed more memory, 2 runs (146 atoms): 803 to 2,110 s each on 16 vCPUs (AMD EPYC, Intel Xeon).", "ωB97M-V single point in our DFT code, with a search for lower electronic states (146 atoms): 72 s on one H100.", "rev-vdW-DF2 single point of a molecule in our DFT code, with a search for lower electronic states, 2 runs (5 to 13 atoms): 11 to 18 s each on 8 vCPUs (AMD EPYC).", "RPBE single point of a molecule in our DFT code, with a search for lower electronic states, 2 runs (5 to 13 atoms): 7 to 9 s each on 8 vCPUs (AMD EPYC).", "HSE06-D3(BJ) single point of a molecule in our DFT code, with a search for lower electronic states, 2 runs (5 to 13 atoms): 12 to 23 s each on 8 vCPUs (AMD EPYC).", "ωB97M-V single point of a molecule in our DFT code, with a search for lower electronic states, 2 runs (5 to 13 atoms): 30 to 65 s each on 8 vCPUs (AMD EPYC).", "HSE06-D3(BJ) single point in our DFT code, with a search for lower electronic states (138 atoms): 23 s on one H200.", "ωB97M-V single point in our DFT code, with a search for lower electronic states (138 atoms): 56 s on one H200.", "rev-vdW-DF2 single points on 5 structures in our DFT code, with a search for lower electronic states (151 atoms): 450 s on 16 vCPUs (AMD EPYC).", "RPBE single points on 5 structures in our DFT code, with a search for lower electronic states (151 atoms): 379 s on 16 vCPUs (Intel Xeon).", "HSE06-D3(BJ) single points on 5 structures in our DFT code, with a search for lower electronic states (151 atoms): 3,656 s on 16 vCPUs (AMD EPYC).", "ωB97M-V single points on 5 structures in our DFT code, with a search for lower electronic states (151 atoms): 341 s on one H100.", "r²SCAN+rVV10 force constants by finite differences in our DFT code, 6 runs (138 to 151 atoms): 513 to 3,058 s each on 16 vCPUs (AMD EPYC, Intel Xeon).", "r²SCAN+rVV10 force constants by finite differences in our DFT code, 2 runs (5 to 13 atoms): 54 to 126 s each on 8 vCPUs (AMD EPYC)."]}